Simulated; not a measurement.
{"fragment": "NH2NH", "formula": "H3N2", "covered_by": "Cl*, 8 in the cell, or 7.2 a nm²", "face": "Mo(321)", "about": "Part of a network of reactions for the thermal atomic layer deposition of Mo on itself. The slab was cut from the crystal at rev-vdW-DF2's lattice (a = 3.149 Å), and is 8.2 Å thick, with its lowest 45% of atoms held. It has narrow (110) terraces, between close-packed steps. In rev-vdW-DF2's tests of this slab with Cl, CO and an adatom, a finer k-mesh than the energies' moved an energy of adsorption by up to 0.02 eV (0.9%), a wider cell (where the site was the same) by 0.010 eV (0.5%), and more held layers by 0.007 eV (0.4%), where the percentages are of those energies' mean size.", "method": "Plane-wave PAW DFT in our DFT code. rev-vdW-DF2 made the structures and vibrations, from starts that learned potentials proposed, and r²SCAN+rVV10, optB88-vdW and RPBE are single points on those structures. optB88-vdW is close kin to rev-vdW-DF2, so their agreement shows little. RPBE has no dispersion, so it binds large fragments too weakly, to the slab and to each other. A star marks what is adsorbed. Energies are electronic, with no zero-point energy unless they say so. PET-MAD ran with D3 dispersion. The slab is Mo66, with its lowest 30 atoms held, in a cell of 1.11 nm² by 25 Å, with a dipole correction. Its k-mesh is 2×2 shifted for structures and 3×3 for energies, which are extrapolated from a Gaussian smearing of 0.2 eV. Each energy had a search for lower electronic states. rev-vdW-DF2's also tested for a magnet, and the other methods have spin only where it found one. In a bond or a structure the slab's atoms are marked (s) and the layer's (l), and z is from the slab's highest atom under the layer alone. Atoms count as bonded within 1.22 times the sum of their covalent radii plus 0.1 Å, and hollows of different stacking aren't told apart. Wavenumbers are with the slab held still, so by the reduced mass the stretch of a bond to one of its atoms is too low, by up to about half where that atom is much the lighter. The layer is held still too, so the stretch of a heavy atom's bond to one of its light atoms can be several times too low. The layer's copies are spectators, and whatever the equation names is added to them. Every structure has that same count, which stay whole on the slab but are arranged anew, and its energy is taken against the layer alone, as its own search arranged it, which needn't be the lowest way. What is added can squeeze the spectators into the rest of a small cell, which can cost more than on a wide face at this coverage. Only a metal atom that is added, bare or in a complex, may bond to spectators, and not if one of its ligands is their like. Any other bond to one counts as another species, and so as another step. Whether such a layer would form, or last at a process's temperature, isn't tested here.", "the_layer_alone_in_rev-vdW-DF2": {"copies_by_their_bonds": {"Cl to 2 Mo": 5, "Cl to 3 Mo": 3}}, "known_errors": ["Against 9 binding energies of H, O and small molecules on Ru, Rh and Ir, derived from measurements, the mean absolute error was 0.33 eV (29% of the mean size) in rev-vdW-DF2, 0.49 (43%) in r²SCAN+rVV10, 0.33 (29%) in optB88-vdW and 0.29 (25%) in RPBE. In rev-vdW-DF2, all of them were too strong. RPBE's error is mostly that of NH₃ and two alkanes, which it binds too weakly or not at all. In rev-vdW-DF2, 7 differences between them of over 0.2 eV (0.61 on average) were 25% off, and 100% had the right sign. So rev-vdW-DF2 missed our pass mark (0.2 eV and 25%, with differences under 50% off and 85% right in sign). Trends between faces are barely tested. No measured case had a halogen, a precursor or a large ligand, or was on Mo or a compound.", "That check is of clean faces. Among spectators only two values were checked, water's binding among O on Ru and CO's barrier to burning among O on Rh (with 0.44 of a layer, against the measured 0.5), and the mean absolute error was 0.18 eV (20% of the mean size) in rev-vdW-DF2, 0.33 (37%) in r²SCAN+rVV10, 0.18 (21%) in optB88-vdW and 0.27 (30%) in RPBE. These are too few for a pass.", "A lower arrangement may exist. A fragment that is no step's reactant has seldom had such a start.", "Of 161 random states and tops on covered faces, a search twice as long from another seed found one lower by over 0.1 eV for 29 (18%), by 1.12 eV at most, and only a higher one for 25. It found one for 1 of the 2 that had none.", "In 14 random cases with no spin in the narrower cells, VASP's r²SCAN+rVV10 gave the saddles' heights over their two ends within 0.008 eV of this program's on average (1.0% of their mean size), and 0.04 eV at worst."], "search": "The learned potential PET-MAD relaxed 68 starts, and then 32 changes to the lowest. Another learned potential relaxed the lowest again. DFT relaxed 4 of the proposed structures.", "reaction": "2 NH3(g) → NH2NH* + 1.5 H2(g)", "its_energy_eV": {"covered": {"rev-vdW-DF2": 0.16, "r²SCAN+rVV10": 0.2, "optB88-vdW": 0.14, "RPBE": 1.33, "range": "1.19 eV, 260% of their mean size (0.06 eV without RPBE)", "signs": "agree"}, "clean": {"rev-vdW-DF2": -0.35, "r²SCAN+rVV10": -0.35, "optB88-vdW": -0.36, "RPBE": 0.53}}, "rise_from_the_clean_face_eV": {"rev-vdW-DF2": 0.5, "r²SCAN+rVV10": 0.55, "optB88-vdW": 0.51, "RPBE": 0.8, "range": "0.30 eV, 51% of their mean size (0.05 eV without RPBE)", "signs": "agree"}, "in_rev-vdW-DF2": {"bonded": "N to 2 Mo; N to 1 Mo", "bonded_on_the_clean_face": "N to 2 Mo; N to 1 Mo", "bonds_to_the_slab_Å": {"N1–Mo(s)": [2.14, 2.15], "N3–Mo(s)": [2.29]}, "own_bonds_Å": {"N1–H2": 1.03, "N1–N3": 1.45, "N3–H4": 1.03, "N3–H5": 1.03}, "bader_charge_e": -0.4, "bader_charges_e": {"N1": -0.81, "H2": 0.39, "N3": -0.73, "H4": 0.38, "H5": 0.38}, "work_function_eV": {"the_layer_alone": 5.08, "with_it": 4.58}, "wavenumbers_cm-1": "164 218 369 423 508 599 785 906 1055 1189 1325 1571 3234 3243 3326", "to_the_nearest_spectators_Å": ["H2–Cl(l) 2.35", "N1–Cl(l) 3.02", "N3–Cl(l) 3.10"], "structure_Å": "N1 0.00 0.00 0.86; H2 -0.56 -0.67 1.40; N3 0.82 0.83 1.71; H4 1.39 0.24 2.35; H5 0.25 1.47 2.28; Mo(s) -0.86 1.04 -0.81; Mo(s) 1.10 -0.75 -0.83; Mo(s) 2.03 1.59 -0.08; Cl(l) -2.20 -2.33 1.73; Cl(l) 1.32 -2.71 0.75; Cl(l) 3.83 1.57 1.61"}, "run_times": ["a search for a fragment's layers with the learned potential PET-MAD (84 atoms): 1,745 s on 16 vCPUs (AMD EPYC).", "anneals by molecular dynamics, and relaxations with a learned potential, and not DFT (74 atoms): 164 s on one shared H100.", "relaxations with a learned potential, and not DFT, 2 runs (74 to 79 atoms): 1 s each on one shared H100.", "rev-vdW-DF2 relaxation of a slab in our DFT code, 8 runs (74 to 79 atoms): 88 to 469 s each on 16 vCPUs (AMD EPYC, Intel Xeon).", "rev-vdW-DF2 single point on a slab in our DFT code, with a search for lower electronic states, 3 runs (74 to 79 atoms): 23 to 478 s each on 16 vCPUs (AMD EPYC, Intel Xeon).", "a search for a fragment's poses with the learned potential PET-MAD (71 atoms): 134 s on 16 vCPUs (AMD EPYC).", "a search for a fragment's poses among spectators with the learned potential PET-MAD (79 atoms): 414 s on 16 vCPUs (Intel Xeon).", "r²SCAN+rVV10 single point on a slab in our DFT code, with a search for lower electronic states, 2 runs (74 to 79 atoms): 148 to 201 s each on 16 vCPUs (AMD EPYC).", "optB88-vdW single point on a slab in our DFT code, with a search for lower electronic states, 2 runs (74 to 79 atoms): 78 to 88 s each on 16 vCPUs (AMD EPYC, Intel Xeon).", "RPBE single point on a slab in our DFT code, with a search for lower electronic states, 2 runs (74 to 79 atoms): 65 to 191 s each on 16 vCPUs (AMD EPYC, Intel Xeon).", "rev-vdW-DF2 force constants of an adsorbate by finite differences in our DFT code (79 atoms): 1,771 s on 16 vCPUs (Intel Xeon)."]}